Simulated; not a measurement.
{"formula": "MgRh2Ge2", "space_group": "I4/mmm", "property": "plasma frequency and Fermi velocity", "method": {"name": "r²SCAN", "program": "The DFT code and BoltzTraP2 26.3.1", "known_error": "In our tests on 28 metals, its plasma frequencies missed the measured ones by 13% in the median and were mostly too high, most of all in the magnets Fe and FeSn, at 1.7 and 2.6 times the measured."}, "notes": ["BoltzTraP2 interpolated the bands from 264 irreducible k-points. The sums over the Fermi surface are at 300 K, without spin–orbit coupling. The plasma frequency is Drude's, unscreened. All electrons are taken to have one mean free path λ, which isn't calculated. Correlations that make electrons heavier are left out."], "values": {"plasma_frequency_eV": 4.74, "rms_fermi_velocity_1e5_m_per_s": 6.57, "resistivity_times_mean_free_path_1e-16_ohm_m2": 14.8, "lowest_plasma_frequency_eV": 4.26, "highest_plasma_frequency_eV": 5.58, "resistivity_times_mean_free_path_along_best_axis_1e-16_ohm_m2": 11.1, "resistivity_times_mean_free_path_along_worst_axis_1e-16_ohm_m2": 17.7}, "structure": {"cell": {"a": 4.106, "c": 10.006}, "sites": [["Mg", "2a", 0, 0, 0], ["Rh", "4d", 0, 0.5, 0.25], ["Ge", "4e", 0, 0, 0.3783]], "relaxed_in": "r²SCAN", "starting_structure": "a calculated one from the Open Quantum Materials Database"}, "ground_state": {"method": "r²SCAN", "program": "dft", "energy_above_hull_meV_per_atom": 76, "magnetic_order": "none"}, "notes_on_the_results": {"notes": ["The plasma frequency is 4.26 eV in the ab plane and 5.58 along c, with a root mean square of 4.74. On their own k-mesh, these sums have 0.34 states per eV and atom at the Fermi level.", "The resistivity times λ is 17.7 × 10⁻¹⁶ Ω m² in the ab plane and 11.1 along c, with a harmonic mean of 14.8."]}, "run_times": {"this_property": ["r²SCAN single point with band energies, 3 runs (5 atoms, 512 k-points): from 13 s (bands at 89 k-points) to 22 s (bands at 320 k-points) on 4 vCPUs (Intel Xeon), summing to 57 s.", "BoltzTraP2, band interpolation and Boltzmann transport, 2 runs (5 atoms, 4 bands): 7 s (264 irreducible k-points) and 8 s (89 irreducible k-points) on 4 vCPUs (AMD EPYC).", "Together these used 4.8 vCPU-minutes."]}}